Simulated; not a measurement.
{"formula": "AgAl3As2Te2", "space_group": "P-4m2", "property": "point defect", "of": {"defect": "As on Te's site"}, "method": {"name": "HSE06 supercell at one k-point, with the atoms held where r²SCAN+rVV10 left them after a search in PBEsol, and corrected for its size", "program": "VASP 6.6.1, with our DFT code for the band gap and the permittivities, and pydefect 0.10.1 for the correction"}, "notes": ["Charges from +1 to −1 were calculated, in a supercell of 64 atoms whose images lie 11.7 Å apart. There, at one mean-value k-point, away from Γ, VASP relaxed nine defect structures with PBEsol, and then, with r²SCAN+rVV10, the best at each charge that the defect held. A relaxation stops, often at its first step in the second functional, once it is predicted to gain under 4 meV more in the first or 8 meV in the second, and that gain is counted. One that runs out of steps may have up to 50 meV left. The size correction (after Kumagai and Oba) uses a static permittivity of 9.8.", "Only the nearest neighbours are listed, so longer bonds may be left out.", "The remaining notes are on the crystal's structure and ground state.", "r²SCAN+rVV10 puts Cu's and Ag's filled d levels too high, so such a compound's gap is typically 0.6 to 1.1 eV too narrow, and can close."], "values": {"host_band_gap_eV": 1.53, "stable_charges": [0, -1], "transition_levels": [{"charges": "0/-1", "above_valence_band_eV": 0.75, "below_conduction_band_eV": 0.78}]}, "structure": {"cell": {"a": 4.123, "c": 12.369}, "sites": [["Ag", "1a", 0, 0, 0], ["Al", "1d", 0, 0, 0.5], ["Al", "2f", 0.5, 0.5, 0.2775], ["As", "2g", 0, 0.5, 0.3886], ["Te", "2g", 0, 0.5, 0.8522]], "relaxed_in": "r²SCAN+rVV10", "starting_structure": "a calculated one, made by putting other elements into a structure from the Materials Project or the Crystallography Open Database and relaxing it with the learned potential PET-OMat"}, "ground_state": {"method": "r²SCAN+rVV10", "program": "our DFT code", "energy_above_hull_meV_per_atom": 32, "magnetic_order": "none"}, "notes_on_the_results": {"notes": ["VASP then ran HSE06 on four of the defect's structures and on the perfect cell, with the atoms held. Those are the states that were stable in r²SCAN or might become so, and the hybrid hasn't tested any other charge. The valence-band top is the perfect cell's highest level, moved by r²SCAN's step from its k-point to the true top, and the gap of 1.5 eV is HSE06's by our DFT code. These values leave out spin–orbit coupling, which narrows the ground state's gap by 0.03 eV.", "As the Fermi level rises through the gap, the defect's charge goes from 0 to −1. (0/−1) lies 0.75 eV above the valence-band top and 0.78 eV below the conduction-band bottom. No positive state was found to be stable in the gap (though the crossing (+1/0) lies only 0.08 eV inside the valence band).", "Counting from the valence-band top, the study from r²SCAN+rVV10's energies, in the same gap, has (0/−1) at 0.86 eV.", "At a charge of −1, it has 2 Al at 2.39 Å and 2 Ag at 2.54 Å, where Te had 2 Al at 2.61 Å and 2 Ag at 2.76 Å. At a charge of 0, with one unpaired electron and 38% of the atoms' spin on one As, it has 2 Al at 2.42 Å and 2 Ag at 2.53 Å, where Te had 2 Al at 2.61 Å and 2 Ag at 2.76 Å."], "on_the_method": {"known_error": "This sort of defect wasn't checked systematically, but donors' levels deeper than 0.1 eV were 0.3 eV from measured ones on average, and anion vacancies' 0.5 eV."}}, "run_times": {"this_property": ["Our DFT code, r²SCAN single point, 2 runs (8 atoms): 10 s (50 k-points) and 10 s (243 k-points) on 4 vCPUs.", "Our DFT code, r²SCAN single point with band energies, 2 runs (8 atoms, 50 k-points): 9 s (bands at 10 k-points) and 12 s (bands at 42 k-points) on 4 vCPUs (AMD EPYC).", "Our DFT code, HSE06 single point with band energies (8 atoms, 147 k-points, bands at 3 k-points): 1.8 min on 16 vCPUs (AMD EPYC).", "Our DFT code, r²SCAN single point with band energies (8 atoms, 147 k-points, bands at 4 k-points): 8 s on 4 vCPUs (AMD EPYC).", "Our DFT code, r²SCAN DFPT Γ-point phonons, permittivity and Born charges with their ground state (8 atoms, 128 k-points, 432-point k-mesh for the density and further k-points of its own for the field's response): 54 s on 16 vCPUs (AMD EPYC).", "pydefect, finite-size charge corrections, 14 runs: 2 to 3 s each on 4 vCPUs (AMD EPYC), summing to 35 s.", "Its runs, timed or not, include those on the perfect crystal, and the semilocal search for the defect's structures."]}}